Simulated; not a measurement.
{"formula": "Cu5SnO4(BO3)2", "space_group": "P2_1/c", "property": "refractive index and optical absorption", "method": {"name": "r²SCAN by independent particles, moved to HSE06's gap, without excitons, local fields, phonons or spin–orbit coupling", "program": "dft", "known_error": "We have no test on magnets, and in our tests on 54 other crystals with direct gaps over 1.2 eV, it missed the refractive index measured below the gap by 3% on average."}, "notes": ["The onsets share the error of HSE06's gap. In our tests on nine magnetic oxides of copper, HSE06's gap was always wider than the measured one, by 1.4 eV on average.", "Coordinates of k are in the reciprocal axes of the conventional cell.", "The remaining notes are on the crystal's structure and ground state.", "r²SCAN can choose the wrong magnetic order, or give one to a crystal that really has none."], "caution": "Some of these results are doubtful; see the notes after them.", "structure": {"cell": {"a": 6.397, "b": 9.599, "c": 12.184, "beta": 94.2}, "sites": [["Cu", "2a", 0, 0, 0], ["Cu", "2b", 0.5, 0, 0], ["Cu", "4e", 0.0243, 0.0001, 0.2792], ["Cu", "4e", 0.2028, 0.7339, 0.6233], ["Cu", "4e", 0.2596, 0.5188, 0.9994], ["Cu", "4e", 0.4644, 0.5236, 0.225], ["Sn", "4e", 0.2906, 0.2352, 0.8762], ["B", "4e", 0.1804, 0.7247, 0.3675], ["B", "4e", 0.3188, 0.2477, 0.1287], ["O", "4e", 0.0255, 0.105, 0.8552], ["O", "4e", 0.0948, 0.1092, 0.4111], ["O", "4e", 0.1607, 0.6581, 0.2668], ["O", "4e", 0.1757, 0.6535, 0.4656], ["O", "4e", 0.2124, 0.6336, 0.8673], ["O", "4e", 0.2946, 0.1111, 0.628], ["O", "4e", 0.3268, 0.1745, 0.2259], ["O", "4e", 0.3287, 0.1674, 0.036], ["O", "4e", 0.4311, 0.6396, 0.0955], ["O", "4e", 0.5047, 0.5792, 0.6442]], "relaxed_in": "r²SCAN", "starting_structure": "a calculated one from the Open Quantum Materials Database"}, "values": {"refractive_index_at_long_wavelengths": 2.01, "electronic_permittivity": 4.04, "refractive_index_at_589_nm": 2.08, "refractive_index_at_589_nm_by_polarisation": {"at 10° from a": 1.93, "along b": 2.15, "at 14° from c": 2.15}, "birefringence_at_long_wavelengths": 0.193, "birefringence_at_589_nm": 0.227, "abbe_number": 18, "onset_of_direct_absorption_at_1_per_μm_eV": 3.58, "onset_above_band_gap_eV": 0.18, "onset_of_direct_absorption_at_10_per_μm_eV": 3.81, "direct_absorption_at_589_nm_per_μm": 0, "efficiency_of_an_ideal_solar_cell_0.5_μm_thick_by_direct_absorption_percent": 1.0}, "ground_state": {"method": "r²SCAN", "program": "dft", "energy_above_hull_meV_per_atom": 43, "magnetic_order": "ferrimagnetic"}, "notes_on_the_results": {"notes": ["Every transition is moved up by 2.43 eV, which makes the least direct gap 3.50 eV, as in HSE06. The band gap in HSE06 is 3.40 eV, and without phonons nothing is absorbed between the two. The calculated cell is nearly 2 copies of a smaller one, whose bands it folds together, so the least direct gap here may be an indirect gap of that smaller cell.", "The transition across r²SCAN's least direct gap, at a point near k = (0.4, 0.04, 0.06) in this cell's folded zone, is forbidden or nearly so: its Kane energy 2|p|²/m is under 0.01 eV. No transition at that point up to 3.0 eV higher has a mean Kane energy of 1 eV.", "The polarisations' onsets lie close together: their spread, from where one reaches 1 per μm to where all do, is 0.03 eV.", "Up to 10 eV, the mean ε₂, smoothed by 0.1 eV, has peaks of 3.5 at 4.2 eV, 2.5 at 5.6 eV and 2.7 at 6.8 eV.", "The shift exceeds the gap that it corrects, so the strength of the absorption near the edge is uncertain. Where that absorption is strong, the index is uncertain too, even at long wavelengths. In a magnet one shift for all transitions is crude, and those within an ion's own shell, which colour many such crystals, are missing. Local fields, which are strong in a molecule or a molecular ion, would lower the index most along its bonds, and can halve the birefringence.", "The remaining notes are on the crystal's structure and ground state.", "Without a U, the gap in r²SCAN of a compound with moments on an open d shell can be several times too narrow."]}, "run_times": {"this_property": ["HSE06 single point with band energies (72 atoms, 6 k-points, bands at 3 k-points, spin-polarised): 1.8 min on 32 vCPUs (AMD EPYC).", "r²SCAN single point with independent-particle optics (72 atoms, 60 k-points, 30-point k-mesh for the optics, 530 bands, k·p interpolation between the k-points, spin-polarised): 4.9 min on 16 vCPUs (AMD EPYC).", "r²SCAN single point with independent-particle optics (72 atoms, 60 k-points, 1 k-point for the optics, 87 empty bands, spin-polarised): 4.9 min on 16 vCPUs (AMD EPYC).", "Together these used 3.6 vCPU-hours."]}}